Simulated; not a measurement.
{"formula": "SrLaCuSe2S", "space_group": "Cmcm", "property": "orbital make-up of the electronic states", "method": {"name": "r²SCAN+rVV10, with Löwdin's projections of the states", "program": "our DFT code", "known_error": "In our tests on 61 crystals, our DFT code and VASP agreed within 0.05 eV on a centre and 1 point on a share nine times in ten, but another choice of orbitals often changes a share by 10 to 60% of itself, and typically moves a centre by 0.1 eV, or by 0.3 for an early metal's d and 0.7 for a metal's p."}, "notes": ["Our DFT code projects the states on free atoms' orbitals, made orthogonal by Löwdin's method, and our own script averages over energy, so counts and shares are approximate.", "A shell's centre is the mean energy of the middle 80% of its filled states, over all its element's atoms, and its marks are the means around their 10% and 90% points. Its count includes its share of the bonds, so a formally empty shell has one too.", "Energies are from the valence-band top, and states are counted down to −12 eV, or −17 for La 5d, Se 4p and S 3p. A shell may have gaps between its marks, so its centre is a mean and needn't be a level. Weight in a distant band can pull a mark far out, and the centre too.", "The shares of the highest filled and the lowest empty state are means over any states that are degenerate with them. Those within 0.3 eV can differ, since a flatter band nearby can outweigh that state.", "The rest of the states lies in shells that aren't named, such as most elements' outer s, or in no orbital, as between the atoms. Most metals' empty p shells aren't projected on, so their neighbours' counts and shares take in part of that weight.", "The empty d shell of Sr is projected on for the shares, and not for the counts.", "The d shells of Sr and La are wide enough to take in part of the neighbours' states, so their weight in the filled states can be too high.", "The f shell of La is empty in the free atom, so its count is mixed in from other states, and its weight in the filled states depends much on the projection.", "These states are calculated without spin–orbit coupling, which would split Se 4p.", "The remaining notes are on the crystal's structure and ground state.", "r²SCAN+rVV10 puts Cu's and Ag's filled d levels too high, so such a compound's gap is typically 0.6 to 1.1 eV too narrow, and can close."], "values": {"filled_shells": {"La 5d": {"electrons_per_atom": 1.9, "centre_eV": null, "lower_mark_eV": null, "upper_mark_eV": -0.8}, "La 4f": {"electrons_per_atom": 0.2, "centre_eV": -1.41, "lower_mark_eV": -3.5, "upper_mark_eV": -0.3}, "Cu 3d": {"electrons_per_atom": 9.8, "centre_eV": -1.65, "lower_mark_eV": -3.1, "upper_mark_eV": -0.5}, "Se 4p": {"electrons_per_atom": 4.9, "centre_eV": -2.16, "lower_mark_eV": -3.6, "upper_mark_eV": -0.6}, "S 3p": {"electrons_per_atom": 5.0, "centre_eV": -3.02, "lower_mark_eV": -4.5, "upper_mark_eV": -0.8}}, "shares_within_0.3_eV_of_the_valence_band_top_percent": {"Cu 3d": 39, "Se 4p": 36, "S 3p": 14, "La 5d": 4, "La 4f": 3, "Sr 4d": 2, "the rest": 3}, "shares_within_0.3_eV_of_the_conduction_band_bottom_percent": {"La 5d": 57, "Sr 4d": 23, "Se 4p": 6, "Cu 3d": 5, "S 3p": 3, "La 4f": 2, "the rest": 5}, "shares_of_the_highest_filled_state_percent": {"Cu 3d": 37, "Se 4p": 34, "S 3p": 22, "La 4f": 4, "Sr 4d": 1, "the rest": 2}, "shares_of_the_lowest_empty_state_percent": {"La 5d": 56, "Sr 4d": 25, "Cu 3d": 7, "Se 4p": 4, "S 3p": 3, "the rest": 5}}, "structure": {"cell": {"a": 4.136, "b": 13.277, "c": 10.838}, "sites": [["Sr", "4c", 0, 0.2622, 0.25], ["La", "4a", 0, 0, 0], ["Cu", "4c", 0, 0.5279, 0.25], ["Se", "8f", 0, 0.3523, 0.5773], ["S", "4c", 0, 0.9292, 0.25]], "relaxed_in": "r²SCAN+rVV10", "starting_structure": "a calculated one from the Open Quantum Materials Database"}, "ground_state": {"method": "r²SCAN+rVV10", "program": "our DFT code", "energy_above_hull_meV_per_atom": 30, "magnetic_order": "none"}, "notes_on_the_results": {"notes": ["Part of La 5d lies far down, among the s bands, which pull its lower mark down to −11.5 eV, and can pull its centre too, which comes out at −3.43 eV, so neither is given as a value."]}, "run_times": {"this_property": ["Our DFT code, r²SCAN+rVV10 single point with density of states, 2 runs (12 atoms, 147 k-points, 980-point k-mesh for the density of states): 36 to 37 s each on 16 vCPUs (AMD EPYC).", "Of these, the runs added for the analysis of the shells (methods run: r²SCAN+rVV10) used 9.9 vCPU-minutes.", "Of these, the runs added for the analysis of the band edges (methods run: r²SCAN+rVV10) used 9.6 vCPU-minutes.", "A calculation may also rest on runs that weren't added for it."]}}